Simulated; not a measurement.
{"formula": "Mg5AgAu6", "space_group": "Immm", "property": "plasma frequency and Fermi velocity", "method": {"name": "r²SCAN", "program": "The DFT code and BoltzTraP2 26.3.1", "known_error": "In our tests on 28 metals, its plasma frequencies missed the measured ones by 13% in the median and were mostly too high, most of all in the magnets Fe and FeSn, at 1.7 and 2.6 times the measured."}, "notes": ["BoltzTraP2 interpolated the bands from 3306 irreducible k-points. The sums over the Fermi surface are at 300 K, without spin–orbit coupling. The plasma frequency is Drude's, unscreened. All electrons are taken to have one mean free path λ, which isn't calculated. Correlations that make electrons heavier are left out."], "values": {"plasma_frequency_eV": 7.44, "rms_fermi_velocity_1e5_m_per_s": 11.9, "resistivity_times_mean_free_path_1e-16_ohm_m2": 11.1, "lowest_plasma_frequency_eV": 7.07, "highest_plasma_frequency_eV": 7.8, "resistivity_times_mean_free_path_along_best_axis_1e-16_ohm_m2": 10.2, "resistivity_times_mean_free_path_along_worst_axis_1e-16_ohm_m2": 12.1}, "structure": {"cell": {"a": 4.641, "b": 6.484, "c": 13.921}, "sites": [["Mg", "2a", 0, 0, 0], ["Mg", "4i", 0, 0, 0.3392], ["Mg", "4j", 0.5, 0, 0.1683], ["Ag", "2d", 0.5, 0, 0.5], ["Au", "4h", 0, 0.2632, 0.5], ["Au", "8l", 0, 0.244, 0.1712]], "relaxed_in": "r²SCAN", "starting_structure": "a calculated one from the Alexandria database"}, "ground_state": {"method": "r²SCAN", "program": "dft", "energy_above_hull_meV_per_atom": 3, "magnetic_order": "none"}, "notes_on_the_results": {"notes": ["The plasma frequency is 7.80 eV along a, 7.44 along b and 7.07 along c, with a root mean square of 7.44. On their own k-mesh, these sums have 0.26 states per eV and atom at the Fermi level.", "The resistivity times λ is 10.2 × 10⁻¹⁶ Ω m² along a, 11.1 along b and 12.1 along c, with a harmonic mean of 11.1."]}, "run_times": {"this_property": ["r²SCAN single point with band energies, 13 runs (12 atoms, 192 k-points): from 11 s (bands at 66 k-points) to 31 s (bands at 826 k-points) on 16 vCPUs, summing to 5.4 min.", "BoltzTraP2, band interpolation and Boltzmann transport, 4 runs (12 atoms, 8 bands): from 12 s (66 irreducible k-points) to 17 s (1,178 irreducible k-points) on 4 vCPUs (AMD EPYC), summing to 54 s.", "BoltzTraP2, band interpolation and Boltzmann transport (12 atoms, 8 bands, 3,306 irreducible k-points): 44 s on 32 vCPUs (AMD EPYC).", "Together these used 1.9 vCPU-hours."]}}